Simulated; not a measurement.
{"formula": "SrC2O2N2", "space_group": "R3c", "property": "Raman spectrum", "method": {"name": "harmonic modes at Γ, from force constants, Born charges and Raman tensors by perturbation theory in r²SCAN, with Placzek's formula for a powder's areas at 532 nm and 300 K, off resonance", "program": "The DFT code, with our own scripts for the modes, their symmetries and their areas", "known_error": "In our tests on 40 insulators, half of 110 measured Raman lines were met within 1.4%, and nine in ten within 7%; the line of largest area was the one that is measured strongest in 8 of 10 crystals (whose spectra we took from memory), and no efficiency was set against a measured one."}, "notes": ["Strongest means of largest area. Widths aren't calculated, and a narrow line may stand taller.", "Only a few kinds of bond are examined in naming a mode's motion, so it may also stretch others.", "Stability away from Γ wasn't calculated.", "The remaining notes are on the crystal's structure and ground state.", "The gap in r²SCAN is typically 20 to 30% too narrow, by our tests."], "structure": {"cell": {"a": 11.914, "c": 12.56}, "sites": [["Sr", "18b", 0.0049, 0.3573, 0], ["C", "18b", 0.1204, 0.022, 0.1416], ["C", "18b", 0.1263, 0.0423, 0.8811], ["O", "18b", 0.141, 0.4278, 0.8132], ["O", "18b", 0.1704, 0.4175, 0.5421], ["N", "18b", 0.023, 0.1247, 0.6405], ["N", "18b", 0.0442, 0.1306, 0.3827]], "relaxed_in": "r²SCAN", "starting_structure": "a measured one from the Crystallography Open Database"}, "values": {"lines_allowed_by_symmetry": 61, "strongest_line_cm-1": 134, "strongest_line_percent_of_area": 27, "strongest_line_efficiency_1e-9_per_cm_per_sr": 62, "total_efficiency_1e-9_per_cm_per_sr": 240, "lines": [{"frequency_cm-1": 40, "symmetry": "E", "area_percent_of_strongest": null, "kinetic_energy_and_motion": "Sr 49%, O 32%"}, {"frequency_cm-1": 65, "symmetry": "E", "area_percent_of_strongest": 4, "kinetic_energy_and_motion": "Sr 55%, O 25%"}, {"frequency_cm-1": 86, "symmetry": "A1", "area_percent_of_strongest": 1, "kinetic_energy_and_motion": "Sr 47%, N 21%, O 17%"}, {"frequency_cm-1": 100, "symmetry": "E", "area_percent_of_strongest": 10, "kinetic_energy_and_motion": "Sr 74%"}, {"frequency_cm-1": 101, "symmetry": "A1", "area_percent_of_strongest": "<1", "kinetic_energy_and_motion": "Sr 61%, O 27%"}, {"frequency_cm-1": 117, "symmetry": "E", "area_percent_of_strongest": 8, "kinetic_energy_and_motion": "Sr 70%"}, {"frequency_cm-1": 120, "symmetry": "A1", "area_percent_of_strongest": 9, "kinetic_energy_and_motion": "O 43%, Sr 37%"}, {"frequency_cm-1": 125, "symmetry": "E", "area_percent_of_strongest": 9, "kinetic_energy_and_motion": "Sr 67%"}, {"frequency_cm-1": 134, "symmetry": "E", "area_percent_of_strongest": 100, "kinetic_energy_and_motion": "Sr 41%, O 26%, N 24%"}, {"frequency_cm-1": 144, "symmetry": "A1", "area_percent_of_strongest": "<1", "kinetic_energy_and_motion": "Sr 69%, O 22%"}, {"frequency_cm-1": 152, "symmetry": "E", "area_percent_of_strongest": 10, "kinetic_energy_and_motion": "N 36%, O 33%, C 20%; shifts C₃O₃N₃ groups"}, {"frequency_cm-1": 165, "symmetry": "E", "area_percent_of_strongest": 10, "kinetic_energy_and_motion": "N 34%, O 27%, Sr 25%"}, {"frequency_cm-1": 169, "symmetry": "E", "area_percent_of_strongest": 4, "kinetic_energy_and_motion": "Sr 41%, O 36%"}, {"frequency_cm-1": 177, "symmetry": "A1", "area_percent_of_strongest": 4, "kinetic_energy_and_motion": "O 37%, N 25%, Sr 22%"}, {"frequency_cm-1": 183, "symmetry": "E", "area_percent_of_strongest": 8, "kinetic_energy_and_motion": "Sr 50%, O 26%"}, {"frequency_cm-1": 199, "symmetry": "E", "area_percent_of_strongest": 10, "kinetic_energy_and_motion": "N 39%, Sr 29%, O 19%"}, {"frequency_cm-1": 204, "symmetry": "E", "area_percent_of_strongest": 2, "kinetic_energy_and_motion": "O 38%, N 36%; turns C₃O₃N₃ groups"}, {"frequency_cm-1": 221, "symmetry": "A1", "area_percent_of_strongest": "<1", "kinetic_energy_and_motion": "N 34%, O 33%, C 25%; shifts C₃O₃N₃ groups"}, {"frequency_cm-1": 223, "symmetry": "E", "area_percent_of_strongest": 11, "kinetic_energy_and_motion": "N 43%, O 39%"}, {"frequency_cm-1": 237, "symmetry": "E", "area_percent_of_strongest": 5, "kinetic_energy_and_motion": "O 56%, N 28%; turns C₃O₃N₃ groups"}, {"frequency_cm-1": 258, "symmetry": "E", "area_percent_of_strongest": 1, "kinetic_energy_and_motion": "N 59%, O 31%; bends C₃O₃N₃ groups"}, {"frequency_cm-1": 260, "symmetry": "A1", "area_percent_of_strongest": "<1", "kinetic_energy_and_motion": "O 71%, N 23%; bends C₃O₃N₃ groups"}, {"frequency_cm-1": 272, "symmetry": "E", "area_percent_of_strongest": 10, "kinetic_energy_and_motion": "O 51%, N 45%; bends C₃O₃N₃ groups"}, {"frequency_cm-1": 295, "symmetry": "E", "area_percent_of_strongest": "<1", "kinetic_energy_and_motion": "N 69%, O 28%; bends C₃O₃N₃ groups"}, {"frequency_cm-1": 317, "symmetry": "A1", "area_percent_of_strongest": "<1", "kinetic_energy_and_motion": "O 64%, N 31%; bends C₃O₃N₃ groups"}, {"frequency_cm-1": 456, "symmetry": "E", "area_percent_of_strongest": 3, "kinetic_energy_and_motion": "O 83%; bends C₃O₃N₃ groups"}, {"frequency_cm-1": 457, "symmetry": "E", "area_percent_of_strongest": 1, "kinetic_energy_and_motion": "O 83%; bends C₃O₃N₃ groups"}, {"frequency_cm-1": 476, "symmetry": "E", "area_percent_of_strongest": 5, "kinetic_energy_and_motion": "O 86%; bends C₃O₃N₃ groups"}, {"frequency_cm-1": 482, "symmetry": "E", "area_percent_of_strongest": 2, "kinetic_energy_and_motion": "O 85%; bends C₃O₃N₃ groups"}, {"frequency_cm-1": 614, "symmetry": "E", "area_percent_of_strongest": 6, "kinetic_energy_and_motion": "N 47%, O 29%, C 23%; bends C₃O₃N₃ groups"}, {"frequency_cm-1": 615, "symmetry": "E", "area_percent_of_strongest": "<1", "kinetic_energy_and_motion": "N 47%, O 29%, C 24%; bends C₃O₃N₃ groups"}, {"frequency_cm-1": 622, "symmetry": "E", "area_percent_of_strongest": 6, "kinetic_energy_and_motion": "N 47%, O 30%, C 23%; bends C₃O₃N₃ groups"}, {"frequency_cm-1": 623, "symmetry": "E", "area_percent_of_strongest": 8, "kinetic_energy_and_motion": "N 47%, O 30%, C 23%; bends C₃O₃N₃ groups"}, {"frequency_cm-1": 715, "symmetry": "A1", "area_percent_of_strongest": 19, "kinetic_energy_and_motion": "O 75%, C 23%; bends C₃O₃N₃ groups"}, {"frequency_cm-1": 722, "symmetry": "A1", "area_percent_of_strongest": 63, "kinetic_energy_and_motion": "O 71%, C 24%; bends C₃O₃N₃ groups"}, {"frequency_cm-1": 741, "symmetry": "A1", "area_percent_of_strongest": 3, "kinetic_energy_and_motion": "C 37%, O 34%, N 28%; bends C₃O₃N₃ groups"}, {"frequency_cm-1": 751, "symmetry": "A1", "area_percent_of_strongest": 10, "kinetic_energy_and_motion": "C 37%, O 35%, N 28%; bends C₃O₃N₃ groups"}, {"frequency_cm-1": 792, "symmetry": "E", "area_percent_of_strongest": "<1", "kinetic_energy_and_motion": "C 85%; bends C₃O₃N₃ groups"}, {"frequency_cm-1": 804, "symmetry": "E", "area_percent_of_strongest": "<1", "kinetic_energy_and_motion": "C 84%; bends C₃O₃N₃ groups"}, {"frequency_cm-1": 807, "symmetry": "E", "area_percent_of_strongest": "<1", "kinetic_energy_and_motion": "C 84%; bends C₃O₃N₃ groups"}, {"frequency_cm-1": 819, "symmetry": "E", "area_percent_of_strongest": "<1", "kinetic_energy_and_motion": "C 84%; bends C₃O₃N₃ groups"}, {"frequency_cm-1": 828, "symmetry": "A1", "area_percent_of_strongest": "<1", "kinetic_energy_and_motion": "C 65%, N 32%; bends C₃O₃N₃ groups"}, {"frequency_cm-1": 855, "symmetry": "A1", "area_percent_of_strongest": "<1", "kinetic_energy_and_motion": "C 66%, N 31%; bends C₃O₃N₃ groups"}, {"frequency_cm-1": 999, "symmetry": "A1", "area_percent_of_strongest": 5, "kinetic_energy_and_motion": "N 97%; stretches C–N symmetrically"}, {"frequency_cm-1": 1009, "symmetry": "A1", "area_percent_of_strongest": 13, "kinetic_energy_and_motion": "N 98%; stretches C–N symmetrically"}, {"frequency_cm-1": 1146, "symmetry": "E", "area_percent_of_strongest": "<1", "kinetic_energy_and_motion": "N 64%, O 27%; stretches C–N"}, {"frequency_cm-1": 1147, "symmetry": "E", "area_percent_of_strongest": "<1", "kinetic_energy_and_motion": "N 65%, O 26%; stretches C–N"}, {"frequency_cm-1": 1148, "symmetry": "E", "area_percent_of_strongest": "<1", "kinetic_energy_and_motion": "N 64%, O 27%; stretches C–N"}, {"frequency_cm-1": 1149, "symmetry": "E", "area_percent_of_strongest": "<1", "kinetic_energy_and_motion": "N 65%, O 27%; stretches C–N"}, {"frequency_cm-1": 1256, "symmetry": "A1", "area_percent_of_strongest": "<1", "kinetic_energy_and_motion": "N 53%, C 46%; stretches C–N antisymmetrically"}, {"frequency_cm-1": 1260, "symmetry": "A1", "area_percent_of_strongest": "<1", "kinetic_energy_and_motion": "N 53%, C 47%; stretches C–N antisymmetrically"}, {"frequency_cm-1": 1409, "symmetry": "E", "area_percent_of_strongest": "<1", "kinetic_energy_and_motion": "C 72%, O 18%; stretches C–O"}, {"frequency_cm-1": 1428, "symmetry": "E", "area_percent_of_strongest": "<1", "kinetic_energy_and_motion": "C 72%, O 17%; stretches C–O"}, {"frequency_cm-1": 1432, "symmetry": "E", "area_percent_of_strongest": 3, "kinetic_energy_and_motion": "C 71%, O 18%; stretches C–O"}, {"frequency_cm-1": 1456, "symmetry": "E", "area_percent_of_strongest": 1, "kinetic_energy_and_motion": "C 72%, O 18%; stretches C–O"}, {"frequency_cm-1": 1484, "symmetry": "E", "area_percent_of_strongest": "<1", "kinetic_energy_and_motion": "C 64%, N 33%; stretches C–N"}, {"frequency_cm-1": 1506, "symmetry": "E", "area_percent_of_strongest": 1, "kinetic_energy_and_motion": "C 63%, N 35%; stretches C–N"}, {"frequency_cm-1": 1511, "symmetry": "E", "area_percent_of_strongest": 3, "kinetic_energy_and_motion": "C 63%, N 35%; stretches C–N"}, {"frequency_cm-1": 1515, "symmetry": "E", "area_percent_of_strongest": "<1", "kinetic_energy_and_motion": "C 62%, N 37%; stretches C–N"}, {"frequency_cm-1": 1537, "symmetry": "A1", "area_percent_of_strongest": "<1", "kinetic_energy_and_motion": "C 78%, O 21%; stretches C–O"}, {"frequency_cm-1": 1571, "symmetry": "A1", "area_percent_of_strongest": 3, "kinetic_energy_and_motion": "C 78%, O 21%; stretches C–O"}], "optical_modes_by_where_symmetry_allows_them": {"Raman and infrared": "20A1 + 41E", "neither Raman nor infrared": "21A2"}, "mean_electronic_permittivity": 3.01}, "ground_state": {"method": "r²SCAN", "program": "dft", "energy_above_hull_meV_per_atom": 0, "magnetic_order": "none"}, "notes_on_the_results": {"notes": ["Its lines under 50 cm⁻¹ aren't counted among the strongest, in the shares or in the efficiencies. They lie close to the laser's own line, and their areas go nearly as the inverse square of an unsure frequency. As calculated, and in percent of the strongest line above 50 cm⁻¹, the area is 746 at 40 cm⁻¹.", "For the three strongest lines above 50 cm⁻¹, the sites with at least 15% of the kinetic energy are: Sr (41%) in the E line at 134 cm⁻¹; O1 (64%) and C1 (21%) in the A1 line at 722 cm⁻¹; O2 (67%) and C2 (20%) in the A1 line at 715 cm⁻¹. An element's sites are numbered in the structure's order.", "Polar modes are given at their transverse frequencies, with only the Raman area that is scattered within about 15 cm⁻¹ of those. Their longitudinal and oblique waves scatter at other frequencies, up to 1601 cm⁻¹, and are left out of the lines, the total and the shares."]}, "run_times": {"this_property": ["r²SCAN DFPT Γ-point phonons, permittivity and Born charges with their ground state (42 atoms, 3×3×3 k-mesh, further k-points of its own for the field's response): 3.0 min on 16 vCPUs (AMD EPYC).", "r²SCAN DFPT Raman tensors and χ⁽²⁾ with their ground state (42 atoms, 2×2×2 k-mesh, 3×3×3 k-mesh for the density and further k-points of its own for the field's response): 90 s on 16 vCPUs (AMD EPYC).", "Together these used 73 vCPU-minutes."]}}